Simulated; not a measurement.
{"formula": "HfVSi", "space_group": "I4/mmm", "property": "electric field gradients and quadrupole couplings", "method": {"name": "r²SCAN", "program": "dft", "known_error": "In our tests on 74 crystals, none a known magnet or with a U, 83 quadrupole couplings lay typically 10% from the measured ones, but small ones can be far off, and in four salts with nearly degenerate d orbitals Fe's Mössbauer splittings were mostly 1.6 to 3 times too large."}, "notes": ["The gradients are for atoms at rest. Vzz is the tensor's principal value of largest size. A coupling is the size of eQVzz/h, for the isotope's tabulated quadrupole moment Q (Stone, IAEA, INDC(NDS)-0833, 2021).", "Spin–orbit coupling is left out, which can move the gradients at and beside Hf. In our tests it moved some heavy elements' by next to nothing, and Bi's in Bi₂Se₃ by over half.", "The gradients are those of the magnetic state, whose order, uneven filling of the orbitals or slight distortion can give a site a gradient or an asymmetry that the structure's symmetry forbids. Where it makes a site's atoms differ, the largest is given. An NQR line leaves out the hyperfine field of that order, which would split it."], "caution": "Some of these results are doubtful; see the notes after them.", "structure": {"cell": {"a": 3.665, "c": 14.221}, "sites": [["Hf", "4e", 0, 0, 0.1774], ["V", "4c", 0, 0.5, 0], ["Si", "4e", 0, 0, 0.3729]], "relaxed_in": "r²SCAN", "starting_structure": "a guess, made by putting other elements into a known structure and scaling its cell"}, "values": {"sites": {"Hf": {"Vzz_1e21_V_per_m2": -10.3, "asymmetry": 0.0, "isotope": "177Hf", "quadrupole_coupling_size_MHz": 840, "highest_NQR_line_MHz": 180}, "V": {"Vzz_1e21_V_per_m2": -1.14, "asymmetry": 0.55, "Vzz_axis": "at right angles to c", "isotope": "51V", "quadrupole_coupling_size_MHz": 1.43, "highest_NQR_line_MHz": 0.297}, "Si": {"Vzz_1e21_V_per_m2": -0.11, "asymmetry": 0.0}}}, "ground_state": {"method": "r²SCAN", "program": "dft", "energy_above_hull_meV_per_atom": 18, "magnetic_order": "antiferromagnetic", "kind_of_order_is_decided_in_this_method": false}, "notes_on_the_results": {"notes": ["By Löwdin's projections, V's d orbitals hold 3.98 electrons, and dxy + dx²−y² − (dxz + dyz)/2 − dz² is −0.09, with z along the axis of Vzz. These counts move charge from anions to cations, so they compare only between sites with like neighbours, and to about 0.03 electron. A positive imbalance makes Vzz more positive, but uneven p orbitals, which aren't counted, often outweigh it.", "At Hf and Si, a coarser mesh of k-points may change the gradient by up to a quarter, or by 0.04 × 10²¹ V/m² where it is small.", "The remaining notes are on the crystal's structure and ground state.", "The crystal lies 18 meV per atom above another structure of this formula, one from the Materials Project in space group P4/nmm.", "The magnetic order is undecided, since the lowest states are too close to rank with confidence. Only some starts reach its moments, and DFT often gives such a metal moments that the real one lacks, so this one's may not be real."]}, "run_times": {"this_property": ["r²SCAN single point with electric field gradients, 2 runs (12 atoms, spin-polarised): 28 s (484 k-points) and 76 s (972 k-points) on 16 vCPUs.", "r²SCAN single point (12 atoms, 512 k-points, spin-polarised): 42 s on 16 vCPUs (AMD EPYC).", "Together these used 39 vCPU-minutes."]}}